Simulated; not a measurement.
{"formula": "SnGeO4", "space_group": "I4_1md", "property": "vacancy", "of": {"defect": "Sn vacancy", "charge": 0}, "method": {"name": "r²SCAN supercell, relaxed in a fixed cell", "program": "dft", "known_error": "In 25 pure metals the vacancy's energy was 0.3 eV from the measured one on average and up to 1.1 eV off, and five vacancies other than O's in compounds with a gap were 0.2 to 1.1 eV too low; no alloy or metallic compound was checked, and of magnetic compounds only two oxides, whose O vacancies were 0.3 and 0.9 eV too high."}, "notes": ["It is in a supercell of 96 atoms that repeats every 11.0 Å.", "In the compound the chemical potential of Sn is at most its element's, and wherever it is lower, the vacancy costs less by as much.", "Only the neutral defect was calculated, though in a crystal with a gap a charged one may cost less.", "The values leave out spin–orbit coupling.", "The remaining notes are on the crystal's structure and ground state.", "The gap of an oxide of Zn, Cd, In or tetravalent Sn in r²SCAN is often half the real one."], "caution": "Some of these results are doubtful; see the notes after them.", "values": {"formation_energy_with_its_atom_put_in_its_element_eV": 11.21, "element_as": "grey Sn (space group Fd-3m)", "change_of_net_moment_muB": 0.0}, "structure": {"cell": {"a": 6.506, "c": 6.074}, "sites": [["Sn", "4a", 0, 0, 0], ["Ge", "4a", 0, 0, 0.497], ["O", "8b", 0, 0.1902, 0.2671], ["O", "8b", 0, 0.1944, 0.7327]], "relaxed_in": "r²SCAN", "starting_structure": "a calculated one from the Alexandria database"}, "ground_state": {"method": "r²SCAN", "program": "dft", "energy_above_hull_meV_per_atom": 50, "magnetic_order": "none"}, "notes_on_the_results": {"notes": ["Those differ slightly, which adds to the error of any difference between the runs, and can by itself fail a check.", "With no atom moved, it would take 14.22 eV in a run without spin, and perhaps far less with spin.", "Relaxing moves the nearest atoms: 6 O by between 1.14 Å inwards and 0.03 Å outwards. That counts only the distance from the site, and the whole move is up to 2.03 Å. The distances that shorten by 0.4 Å or more, to under 3.6 Å, are 1 O–O from 3.25 to 1.39 Å, 1 O–O from 2.94 to 1.50 Å, 1 O–Sn from 3.72 to 2.97 Å, 1 Ge–O from 4.81 to 2.90 Å, 1 Ge–O from 4.68 to 3.08 Å, 1 O–O from 2.81 to 2.38 Å and 3 more, which may include new bonds.", "The crystal's gap in r²SCAN is 1.92 eV, and the vacancy leaves 4.0 electrons in it, about 0.5 eV above the valence band. Further filled levels lie up to about 0.1 eV above the valence band.", "A learned potential (PET-OMat) gave DFT its first guess. It also pushed the atoms around this vacancy to look for other minima, and the lowest that it reached in that way led DFT to a higher form. Nine further starting structures for DFT had a new bond or two between the vacancy's anions, or one anion moved into the empty site. One of the second kind gave the lowest form. Also relaxed: the same site from a pushed guess, 0.35 eV higher (its largest move is O's 1.95 Å and its shortest new contact is O–O at 1.27 Å); the same site from a starting structure with bonded anions, 0.45 eV higher (its largest move is O's 1.37 Å and its shortest new contact is O–O at 1.31 Å); the same site from a starting structure with bonded anions, 0.97 eV higher (its largest move is O's 1.63 Å, its shortest new contact is O–O at 1.30 Å and its highest filled level lies about 0.6 eV above the valence band); the same site from a starting structure with bonded anions, 1.10 eV higher; the same site from its first guess, 1.53 eV higher; the same site from a starting structure with bonded anions, 1.97 eV higher."]}, "run_times": {"this_property": ["The learned potential PET-OMat, relaxations of a supercell with a vacancy (95 atoms, 1 defect position): 2.5 min on 16 vCPUs (AMD EPYC).", "r²SCAN relaxation in a fixed cell, 18 runs (2×2×2 k-mesh): from 46 s (95 atoms, 6 steps) to 9.2 min (95 atoms, spin-polarised, 19 steps) on 16 vCPUs, summing to 44 min.", "r²SCAN single point, 28 runs (95 atoms): from 26 s (2×2×2 k-mesh) to 3.0 min (2×2×2 k-mesh, spin-polarised) on 16 vCPUs, summing to 39 min.", "r²SCAN single point, 2 runs (12 atoms): 8 s (4×4×4 k-mesh) and 13 s (6×6×6 k-mesh) on 4 vCPUs.", "r²SCAN single point, 2 runs (95 atoms, 2×2×2 k-mesh, spin-polarised): 8.3 to 12 min each on 16 vCPUs (Intel Xeon).", "Together these used 28 vCPU-hours.", "Its runs, timed or not, include those on the perfect crystal, but not any shared ones behind its element's energy."]}}